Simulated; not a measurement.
{"fragment": "Mo(OH)", "formula": "MoHO", "face": "Mo(111)", "about": "Part of a network of reactions for the thermal atomic layer deposition of Mo on itself. The slab was cut from the crystal at rev-vdW-DF2's lattice (a = 3.149 Å), and is 9.7 Å thick, with its lowest 50% of atoms held. In rev-vdW-DF2 its surface energy is 8% above that of the lowest face that was tried, (110). In rev-vdW-DF2's tests of this slab with Cl, CO and an adatom, a finer k-mesh than the energies' moved an energy of adsorption by up to 0.03 eV (1.5%), a wider cell (where the site was the same) by 0.010 eV (0.6%), and more held layers by 0.06 eV (3.7%), where the percentages are of those energies' mean size.", "method": "Plane-wave PAW DFT. rev-vdW-DF2 made the structures and vibrations, from starts that learned potentials proposed, and r²SCAN+rVV10, optB88-vdW and RPBE are single points on those structures. optB88-vdW is close kin to rev-vdW-DF2, so their agreement shows little, and RPBE has no dispersion, so it binds large fragments too weakly. A star marks what is adsorbed. Each fragment is alone in its cell on a clean face, where a film that grows is crowded and rough. Energies are electronic, with no zero-point energy unless they say so. The slab is Mo84, with its lowest 42 atoms held, in a cell of 1.20 nm² by 25 Å, with a dipole correction. Its k-mesh is 2×2 shifted for structures and 3×3 shifted for energies, which are extrapolated from a Gaussian smearing of 0.2 eV. Each energy had a search for lower electronic states. rev-vdW-DF2's also tested for a magnet, and the other methods have spin only where it found one. Free molecules and solids were relaxed in rev-vdW-DF2 too, in cells and meshes of their own, and each method has one cutoff for them and the slab. Atoms count as bonded within 1.22 times the sum of their covalent radii plus 0.1 Å, and hollows of different stacking aren't told apart. Wavenumbers are with the slab held still, so by the reduced mass the stretch of a bond to one of its atoms is too low, by up to about half where that atom is much the lighter.", "search": "The learned potential PET-MAD relaxed 40 starts, which were made by docking it at random sites. It then tried 16 changes to the lowest. Another learned potential relaxed 96 more starts. DFT relaxed 3 of the proposed structures.", "known_errors": ["Against 9 binding energies of H, O and small molecules on Ru, Rh and Ir, derived from measurements, the mean absolute error was 0.33 eV (29% of the mean size) in rev-vdW-DF2, 0.49 (43%) in r²SCAN+rVV10, 0.33 (29%) in optB88-vdW and 0.29 (25%) in RPBE. In rev-vdW-DF2, all of them were too strong. RPBE's error is mostly that of NH₃ and two alkanes, which it binds too weakly or not at all. In rev-vdW-DF2, 7 differences between them of over 0.2 eV (0.61 on average) were 25% off, and 100% had the right sign. So rev-vdW-DF2 missed our pass mark (0.2 eV and 25%, with differences under 50% off and 85% right in sign). Trends between faces are barely tested. No measured case had a halogen, a precursor or a large ligand, or was on Mo or a compound.", "In all 26 whole reactions that were checked against tabulated enthalpies (of metal halides, carbonyls and RuO₄), all four methods put the way from the gaseous precursor to the film too far uphill, by a mean 1.6 to 1.9 eV a molecule (47% to 57% of the mean size). Their spread doesn't show this error, and how it's shared among the steps is unknown.", "A random 75 early fragments were searched again, about three times as hard and from another seed. In rev-vdW-DF2 that found a state over 0.1 eV lower (3% of a mean formation energy) in 6 of them, by at most 0.8 eV. The larger ones among them had had about 50 to 65 starts on PET-MAD, where later ones have 112."], "first_starts_that_became_something_else_on_PET-MAD": {"Mo* + OH*": 4}, "formation_energy_eV": {"reaction": "Mo(solid) + H2O(g) → Mo(OH)* + 0.5 H2(g)", "rev-vdW-DF2": -1.39, "r²SCAN+rVV10": -1.54, "optB88-vdW": -1.45, "RPBE": -1.09, "range": "0.45 eV, 33% of their mean size (0.15 eV without RPBE)", "signs": "agree"}, "in_rev-vdW-DF2": {"bonded": "Mo to 7 Mo; O to 1 Mo", "bonds_to_the_slab_Å": {"Mo1–Mo(s)": [2.46, 2.62, 2.66, 2.71, 3.02, 3.04, 3.06], "O2–Mo(s)": [2.13]}, "own_bonds_Å": {"Mo1–O2": 2.1, "O2–H3": 0.97}, "bader_charge_e": -0.4, "bader_charges_e": {"Mo1": 0.22, "O2": -1.17, "H3": 0.56}, "work_function_eV": {"clean": 4.27, "with_it": 4.15}, "d_band_centre_of_the_bonded_atoms_when_clean_eV": -0.17, "largest_move_of_a_slab_atom_Å": 0.14, "wavenumbers_cm-1": "99 138 142 204 279 432 489 663 3641", "poses_and_their_eV_above_it_on_the_structures_mesh": [["Mo to 7 Mo; O to 1 Mo", 0.0], ["Mo to 7 Mo", 0.29]], "structure_Å": "Mo1 0.00 0.00 0.89; O2 1.69 -0.36 2.08; H3 2.04 0.32 2.68; Mo(s) 0.01 -0.02 -1.56; Mo(s) 0.84 -2.46 -0.69; Mo(s) 1.69 1.94 -0.70; Mo(s) -2.58 0.48 -0.69; Mo(s) 2.55 -0.51 0.13; Mo(s) -1.69 -1.89 0.07; Mo(s) -0.85 2.34 0.07"}, "run_times": ["a search for a fragment's poses with the learned potential PET-MAD (87 atoms): 107 s on 16 vCPUs (AMD EPYC).", "relaxations with a learned potential, and not DFT (87 atoms): 16 s on one shared H100.", "rev-vdW-DF2 relaxation of a slab, 4 runs (84 to 87 atoms): 71 to 464 s each on 16 vCPUs (AMD EPYC, Intel Xeon).", "rev-vdW-DF2 single point on a slab, with a search for lower electronic states, 3 runs (84 to 87 atoms): 55 to 1,014 s each on 16 vCPUs (AMD EPYC, Intel Xeon).", "r²SCAN+rVV10 single point on a slab, with a search for lower electronic states, 2 runs (84 to 87 atoms): 183 to 252 s each on 16 vCPUs (AMD EPYC).", "optB88-vdW single point on a slab, with a search for lower electronic states, 2 runs (84 to 87 atoms): 81 to 93 s each on 16 vCPUs (AMD EPYC, Intel Xeon).", "RPBE single point on a slab, with a search for lower electronic states, 2 runs (84 to 87 atoms): 148 to 168 s each on 16 vCPUs (Intel Xeon).", "rev-vdW-DF2 force constants of an adsorbate by finite differences in the DFT code (87 atoms): 762 s on 16 vCPUs (Intel Xeon)."]}